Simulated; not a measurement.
{"formula": "BaN2", "space_group": "I4/mmm", "property": "relaxed structure and formation energy", "method": {"name": "r²SCAN", "program": "dft", "known_error": "On compounds other than oxides and halides in our tests, it missed measured formation enthalpies by 0.06 eV per atom and volumes by 1.6% on average. Its competing phases and elements may have used any of our builds. Put on one zero, their energies agreed within 0.13 meV per atom in nine of ten, but about one magnetic run in fifty ended in another state."}, "notes": ["A learned potential took the relaxation's first steps, and DFT finished it. No distortion of lower symmetry was looked for, except any that an order of spins or orbitals brings, so the crystal may be unstable against one.", "The hull is built from a list of measured and predicted phases of these elements, in the same method. Most of those were relaxed by a learned potential and then loosely by DFT, which in a few left the potential's cell as it was.", "The formation energy is relative to bcc Ba and N₂ molecules.", "r²SCAN makes azides too stable beside N₂. In our tests without dispersion, 11 metal azides all came out below their measured formation enthalpies (Gray and Waddington, 1956, Proc. R. Soc. Lond. A 235, 106), by 0.5 to 1.1 eV for each N₃ group. So an azide can seem stable though the real one would release energy by giving off N₂."], "caution": "Some of these results are doubtful; see the notes after them.", "values": {"formation_energy_eV_per_atom": -0.676, "energy_above_hull_meV_per_atom": 0, "cohesive_energy_eV_per_atom": 4.55, "band_gap_eV": 0.0, "states_at_fermi_level_per_eV_per_atom": 0.09, "unenhanced_sommerfeld_coefficient_mJ_per_K2_per_mol_of_atoms": 0.2, "density_g_per_cm3": 4.9, "volume_Å3_per_atom": 18.66, "magnetic_order": "antiferromagnetic", "kind_of_order_is_decided_in_this_method": true, "net_moment_μB_per_formula_unit": 0.0, "dimensions_of_bonding": 3, "is_polar": false, "nearest_neighbours_Å": {"N–N": 1.24, "Ba–N": 2.7}, "neighbours": {"Ba": "10 N (2 at 2.70 and 8 at 2.97 Å)", "N": "1 N at 1.24 Å and 5 Ba (1 at 2.70 and 4 at 2.97 Å)"}, "lowest_mixture_of_other_formulas": [{"formula": "BaN", "space_group": "C2/m", "share_of_atoms": 0.533, "formation_energy_eV_per_atom": -0.622, "structure_is_by_analogy": true}, {"formula": "Ba(N3)2", "space_group": "P2_1/m", "share_of_atoms": 0.467, "formation_energy_eV_per_atom": -0.235, "structure_is_from": "the Materials Project"}], "energy_above_that_mixture_meV_per_atom": -235}, "measured": ["Measured on BaN2 (C2/c): formation enthalpy -41 kcal/mol, or -0.593 eV/atom (298 K).", "Measured on BaN2 (C2/c): formation enthalpy -172 kJ/mol.", "Measured on BaN2 (C2/c): volume 18.39 Å³/atom (295 K, diffraction).", "Measured on BaN2 (C2/c): volume 18.37 Å³/atom (295 K, diffraction)."], "structure": {"cell": {"a": 4.103, "c": 6.65}, "sites": [["Ba", "2a", 0, 0, 0], ["N", "4e", 0, 0, 0.4065]], "relaxed_in": "r²SCAN", "before_relaxation": {"source": "a calculated one from the Alexandria database", "space_group": "I4/mmm", "cell": {"a": 4.143, "c": 6.681}, "sites": [["Ba", "2a", 0, 0, 0], ["N", "4e", 0, 0, 0.4073]]}}, "notes_on_the_results": {"notes": ["The states at the Fermi level are averaged over about 0.1 eV. Its bands overlap so little that this average may be what gives it most of them, so they and the Sommerfeld coefficient are only rough.", "Through its 10 N, Ba shares faces with 4 Ba, and edges with 12 Ba.", "Another structure of this formula, a measured one (COD 4327589) in space group C2/c, lies 4 meV per atom below the crystal, which counts as a tie, and has nearly the same volume.", "The relaxed crystal is itself among the listed phases, one built by analogy with a form of SrN₂.", "Only some starts reach its moments, and DFT often gives such a metal moments that the real one lacks, so this one's may not be real.", "It has no gap, as the valence and conduction bands overlap, by at least 0.06 eV.", "Its bands, in r²SCAN, touch or overlap only slightly, and that functional can close a real gap."]}, "run_times": {"relaxation_and_ground_state": ["The learned potential PET-MAD, first guess at the structure, which DFT may not use (3 atoms): 11 s on 4 vCPUs (Intel Xeon).", "r²SCAN single point, 10 runs: from 5 s (3 atoms, 200 k-points, spin-polarised) to 14 s (6 atoms, 720 k-points, spin-polarised) on 4 vCPUs (AMD EPYC), summing to 84 s.", "r²SCAN single point (6 atoms, 500 k-points, spin-polarised, light settings): 12 s on 16 vCPUs (AMD EPYC).", "r²SCAN relaxation (3 atoms, 9×9×9 k-mesh, spin-polarised, 5 steps): 13 s on 4 vCPUs (AMD EPYC).", "r²SCAN relaxation, 4 runs: from 7 s (6 atoms, 384 k-points, spin-polarised, 5 steps) to 24 s (3 atoms, 16×16×16 k-mesh, spin-polarised, 5 steps) on 16 vCPUs (AMD EPYC), summing to 58 s.", "r²SCAN single point with band energies, 2 runs (6 atoms, 720 k-points, spin-polarised): 10 s (bands at 195 k-points) and 16 s (bands at 594 k-points) on 16 vCPUs (AMD EPYC).", "r²SCAN single point with band energies (6 atoms, 720 k-points, bands at 14 k-points, spin-polarised): 13 s on 4 vCPUs (AMD EPYC).", "Together these used 34 vCPU-minutes."]}}